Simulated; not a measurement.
{"formula": "TlZnAlF6", "space_group": "Imma", "property": "Bader charges", "method": {"name": "r²SCAN, with Bader's analysis of the density", "program": "our DFT code", "known_error": "In our tests on over 100 crystals, our DFT code's and VASP's mean charges of an element differed by 0.01 e in the median, and by about 0.3 e at most, in perchlorates, where our DFT code's match a calculation with all the electrons."}, "notes": ["Sites are numbered by element in the order of the structure's list, and are given only where an element's atoms differ by 0.05 e or more.", "A Bader charge is not an oxidation state: in a salt it's usually smaller, and in an alloy it also counts how the atoms share the space.", "Our own script averages the atoms' charges, and gives any maximum of the density on a bond between two like atoms of a non-metal or metalloid to those atoms.", "The values leave out spin–orbit coupling.", "The remaining notes are on the crystal's structure and ground state.", "Without spin–orbit coupling, the gap in r²SCAN of a halide of Tl or Pb is typically about 10% too narrow.", "With spin–orbit coupling a gap in r²SCAN is usually too narrow, so it needn't be nearer the real one than the gap without."], "caution": "The crystal's structure or ground state is in some doubt; see the notes after the results.", "values": {"mean_charges_e": {"Tl": 0.92, "Zn": 1.53, "Al": 2.64, "F": -0.85}, "charges_of_unlike_sites_e": {"F1": -0.9, "F2": -0.78, "F3": -0.85}, "mean_basin_volumes_Å3": {"Tl": 32.3, "Zn": 8.4, "Al": 3.0, "F": 13.7}}, "structure": {"cell": {"a": 7.049, "b": 7.113, "c": 10.027}, "sites": [["Tl", "4e", 0, 0.25, 0.6374], ["Zn", "4a", 0, 0, 0], ["Al", "4c", 0.25, 0.25, 0.25], ["F", "4e", 0, 0.25, 0.2928], ["F", "4e", 0, 0.25, 0.9104], ["F", "16j", 0.2133, 0.0703, 0.1274]], "relaxed_in": "r²SCAN", "starting_structure": "a calculated one from the Alexandria database"}, "ground_state": {"method": "r²SCAN", "program": "our DFT code", "energy_above_hull_meV_per_atom": 8, "magnetic_order": "none"}, "notes_on_the_results": {"notes": ["The remaining notes are on the crystal's structure and ground state.", "The crystal lies 8 meV per atom above another structure of this formula, one built by analogy with a form of CsZnAlF₆, in space group Pnma."]}, "run_times": {"this_property": ["Our DFT code, r²SCAN single point with Bader charges (18 atoms, 144 k-points): 43 s on 4 vCPUs (Intel Xeon)."]}}